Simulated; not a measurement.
{"formula": "Ti3Ge", "space_group": "Pmmn", "property": "relaxed structure and formation energy", "method": {"name": "r²SCAN", "program": "dft", "known_error": "On alloys and other crystals with few anions or none in our tests, it missed measured formation enthalpies by 0.05 eV per atom and volumes by 1.5% on average. Its competing phases and elements may have used one too. Put on one zero, their energies agreed within 0.13 meV per atom in nine of ten, but about one magnetic run in fifty ended in another state."}, "notes": ["A learned potential took the relaxation's first steps, and DFT finished it. No distortion of lower symmetry was looked for, except any that an order of spins or orbitals brings, so the crystal may be unstable against one.", "The hull is built from a list of measured and predicted phases of these elements, in the same method. Most of those were relaxed by a learned potential and then loosely by DFT, which in a few left the potential's cell as it was.", "In our tests the cohesive energies of 22 transition metals missed by 0.4 eV per atom on average, and a compound carries its elements' errors in proportion.", "The states at the Fermi level are averaged over about 0.1 eV.", "A label such as Ti1 counts that element's sites, in the structure's order.", "The formation energy is relative to ω-Ti (lower in r²SCAN than its usual form) and diamond Ge."], "caution": "Some of these results are doubtful; see the notes after them.", "structure": {"origin_choice": 2, "cell": {"a": 4.533, "b": 5.447, "c": 5.18}, "sites": [["Ti", "2a", 0.25, 0.25, 0.1212], ["Ti", "4e", 0.25, 0.0017, 0.6471], ["Ge", "2b", 0.25, 0.75, 0.1692]], "relaxed_in": "r²SCAN", "before_relaxation": {"source": "a calculated one from the Open Quantum Materials Database", "space_group": "Pmmn", "origin_choice": 2, "cell": {"a": 4.559, "b": 5.436, "c": 5.145}, "sites": [["Ti", "2a", 0.25, 0.25, 0.1273], ["Ti", "4e", 0.25, 0.0017, 0.6485], ["Ge", "2b", 0.25, 0.75, 0.1684]]}}, "values": {"formation_energy_eV_per_atom": -0.437, "energy_above_hull_meV_per_atom": 66, "cohesive_energy_eV_per_atom": 4.92, "band_gap_eV": 0.0, "states_at_fermi_level_per_eV_per_atom": 0.62, "unenhanced_sommerfeld_coefficient_mJ_per_K2_per_mol_of_atoms": 1.45, "density_g_per_cm3": 5.61, "volume_Å3_per_atom": 15.99, "magnetic_order": "antiferromagnetic", "kind_of_order_is_decided_in_this_method": false, "net_moment_μB_per_formula_unit": 0.0, "dimensions_of_bonding": 3, "is_polar": false, "nearest_neighbours_Å": {"Ti–Ti": 2.7, "Ti–Ge": 2.72}, "neighbours": {"Ti1": "4 Ge (2 at 2.72 and 2 at 2.73 Å) and 8 Ti (2 at 2.80, 4 at 2.91 and 2 at 3.04 Å) [anticuboctahedron]", "Ti2": "8 Ti at 2.70 to 3.04 Å and 4 Ge (2 at 2.81, 1 at 2.83 and 1 at 3.03 Å) [anticuboctahedron]", "Ge": "12 Ti at 2.72 to 3.03 Å [anticuboctahedron]"}, "shortest_distances_of_other_pairs_Å": {"Ge–Ge": 3.95}, "lowest_mixture_of_other_formulas": [{"formula": "Ti2Ge", "space_group": "P-62m", "share_of_atoms": 0.75, "formation_energy_eV_per_atom": -0.67, "structure_is_from": "Alexandria"}, {"formula": "Ti", "share_of_atoms": 0.25}], "energy_above_that_mixture_meV_per_atom": 66}, "notes_on_the_results": {"notes": ["Another structure of this formula, one built by analogy in space group P4_2/n, lies 60 meV per atom below the crystal. That structure has a formation energy of −0.496 eV per atom and 16.9 Å³ per atom, and is listed with 32 atoms in its primitive cell. On its own mesh of k-points, that structure's gap is zero in r²SCAN.", "Another structure of this formula, one from the Materials Project in space group I-4, lies 50 meV per atom below the crystal.", "The magnetic order is undecided, since the lowest states are too close to rank with confidence. Only some starts reach its moments, and DFT often gives such a metal moments that the real one lacks, so this one's may not be real."]}, "run_times": {"relaxation_and_ground_state": ["The learned potential PET-MAD, first guess at the structure, which DFT may not use (8 atoms): 19 s on 4 vCPUs (AMD EPYC).", "r²SCAN single point, 12 runs (8 atoms): from 8 s (72 k-points, spin-polarised) to 31 s (240 k-points, spin-polarised, light settings) on 4 vCPUs (AMD EPYC), summing to 3.2 min.", "r²SCAN single point, 13 runs (spin-polarised): from 13 s (16 atoms, 120 k-points, light settings) to 26 s (16 atoms, 128 k-points, light settings) on 16 vCPUs (AMD EPYC), summing to 4.0 min.", "r²SCAN relaxation, 3 runs (8 atoms, 300 k-points): from 6 s (6 steps) to 33 s (spin-polarised, 7 steps) on 16 vCPUs (AMD EPYC), summing to 48 s.", "r²SCAN single point (8 atoms, 240 k-points, spin-polarised, light settings): 1.8 min on 4 vCPUs (AMD EPYC).", "r²SCAN single point with band energies (8 atoms, 672 k-points, bands at 474 k-points, spin-polarised): 40 s on 16 vCPUs (AMD EPYC).", "Together these used 1.8 vCPU-hours."]}}